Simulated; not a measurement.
{"formula": "Ba6Sn2Ge", "space_group": "P-62m", "property": "orbital make-up of the electronic states", "method": {"name": "r²SCAN, with Löwdin's projections of the states", "program": "our DFT code", "known_error": "In our tests on 61 crystals, our DFT code and VASP agreed within 0.05 eV on a centre and 1 point on a share nine times in ten, but another choice of orbitals often changes a share by 10 to 60% of itself, and typically moves a centre by 0.1 eV, or by 0.3 for an early metal's d and 0.7 for a metal's p."}, "notes": ["Our DFT code projects the states on free atoms' orbitals, made orthogonal by Löwdin's method, and our own script averages over energy, so counts and shares are approximate.", "A shell's centre is the mean energy of the middle 80% of its filled states, over all its element's atoms, and its marks are the means around their 10% and 90% points. Its count includes its share of the bonds, so a formally empty shell has one too.", "Energies are from the Fermi level, and states are counted down to −17 eV. A shell may have gaps between its marks, so its centre is a mean and needn't be a level. Weight in a distant band can pull a mark far out, and the centre too.", "Densities of states are of both spins, and are converged to about 5%, except beside narrow peaks and in dips. Those at the Fermi level are averaged over about 0.1 eV, so beside a steep edge they take in its tail.", "The rest of the states lies in shells that aren't named, such as most elements' outer s, or in no orbital, as between the atoms. Most metals' empty p shells aren't projected on, so their neighbours' counts and shares take in part of that weight.", "The empty d shell of Ba is projected on for the shares, and not for the counts.", "The d shell of Ba is wide enough to take in part of the neighbours' states, so its weight at the Fermi level can be too high.", "These states are calculated without spin–orbit coupling, which would split Ba 5p and Sn 5p."], "caution": "The crystal's structure or ground state is in some doubt; see the notes after the results.", "structure": {"cell": {"a": 9.129, "c": 5.279}, "sites": [["Ba", "3f", 0.251, 0, 0], ["Ba", "3g", 0.5904, 0, 0.5], ["Sn", "2c", "1/3", "2/3", 0], ["Ge", "1b", 0, 0, 0.5]], "relaxed_in": "r²SCAN", "starting_structure": "a calculated one from the Alexandria database"}, "values": {"filled_shells": {"Ba 5p": {"electrons_per_atom": 6.0, "centre_eV": -14.45, "lower_mark_eV": -14.8, "upper_mark_eV": -14.1}, "Sn 5s": {"electrons_per_atom": 1.7, "centre_eV": -6.43, "lower_mark_eV": -6.6, "upper_mark_eV": -6.1}, "Sn 5p": {"electrons_per_atom": 4.4, "centre_eV": -1.06, "lower_mark_eV": -2.1, "upper_mark_eV": -0.6}, "Ge 4s": {"electrons_per_atom": 1.7, "centre_eV": -7.54, "lower_mark_eV": -7.6, "upper_mark_eV": -7.4}, "Ge 4p": {"electrons_per_atom": 4.3, "centre_eV": -1.37, "lower_mark_eV": -2.1, "upper_mark_eV": -0.8}}, "states_at_the_fermi_level_per_eV_per_atom": 0.023, "mean_states_per_eV_per_atom_in_ranges_from_the_fermi_level": {"−1.5 to 0 eV": 0.92, "−0.3 to 0 eV": 0.046, "0 to 0.3 eV": 0.097, "0 to 1.5 eV": 1.02}, "shares_at_the_fermi_level_percent": {"Ba 5d": 50, "Sn 5p": 33, "Ge 4p": 5, "Ge 4s": 2, "the rest": 10}, "states_at_the_fermi_level_per_eV_per_atom_of_its_element": {"Ba 5d": 0.017, "Sn 5s": 0.0, "Sn 5p": 0.033, "Ge 4s": 0.005, "Ge 4p": 0.011}}, "ground_state": {"method": "r²SCAN", "program": "our DFT code", "energy_above_hull_meV_per_atom": 35, "magnetic_order": "none"}, "notes_on_the_results": {"notes": ["Within 1.5 eV of the Fermi level the density of states, per eV and atom and averaged over about 0.1 eV, is highest (2.06) at +0.95 eV. It stays above half of that from +0.38 to +1.23 eV. Within 1.5 eV of the Fermi level it is lowest (0.014) at −0.05 eV.", "The remaining notes are on the crystal's structure and ground state.", "The ground state's bands, in r²SCAN, touch or overlap only slightly, and that functional can close a real gap."]}, "run_times": {"this_property": ["Our DFT code, r²SCAN single point with density of states, 2 runs (9 atoms, 96 k-points, 1,053-point k-mesh for the density of states): 39 to 42 s each on 16 vCPUs (AMD EPYC).", "Of these, the runs added for the analysis of the shells (methods run: r²SCAN) used 10 vCPU-minutes.", "Of these, the runs added for the analysis of the Fermi level (methods run: r²SCAN) used 11 vCPU-minutes.", "A calculation may also rest on runs that weren't added for it."]}}